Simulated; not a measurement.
{"formula": "Rb2BaSrCl6", "space_group": "P2_1/c", "property": "effective masses", "method": {"name": "r²SCAN+rVV10 without spin–orbit coupling or phonons, as the bare bands' conductivity masses, averaged over each edge's carriers at 300 K", "program": "The DFT code and BoltzTraP2 26.3.1", "known_error": "We have no test on bands as narrow as its holes', whose masses depend strongly on the functional, and whose real carriers often hop as small polarons, while in our tests the electrons' masses of 12 semiconductors were 8% off HSE06's."}, "notes": ["A carrier's mass is the harmonic mean over directions.", "The distance to the next band is the least at one k-point, among the states within 0.1 eV of the edge.", "Coordinates of k are in the reciprocal axes of the conventional cell.", "The remaining notes are on the crystal's structure and ground state.", "The gap of a halide in r²SCAN+rVV10 is typically 25 to 35% too narrow, by our tests."], "caution": "Some of these results are doubtful; see the notes after them.", "values": {"electron_mass_mₑ": 0.44, "electron_masses_by_direction_mₑ": {"at 11° from the normal to the ab plane": 0.45, "across that direction": 0.44}, "electron_density_of_states_mass_mₑ": 0.43, "effective_density_of_conduction_states_at_300_K_per_cm3": 7.1e+18, "conduction_bottom_at": "Γ", "distance_to_the_next_conduction_band_eV": 0.71, "hole_mass_mₑ": 7.6, "hole_masses_by_direction_mₑ": {"normal to the ab plane": 3.5, "along b": 17, "along a": 20}, "hole_density_of_states_mass_mₑ": 12, "effective_density_of_valence_states_at_300_K_per_cm3": 1.1e+21, "valence_top_at": "zone-boundary point k = (0.5, 0, 0)", "distance_to_the_next_valence_band_eV": 0.0}, "structure": {"cell": {"a": 7.641, "b": 8.171, "c": 13.389, "beta": 124.6}, "sites": [["Rb", "4e", 0.2786, 0.0767, 0.7502], ["Ba", "2a", 0, 0, 0], ["Sr", "2d", 0.5, 0, 0.5], ["Cl", "4e", 0.1316, 0.0498, 0.2581], ["Cl", "4e", 0.2606, 0.69, 0.0629], ["Cl", "4e", 0.3843, 0.204, 0.0663]], "relaxed_in": "r²SCAN+rVV10", "starting_structure": "a calculated one from the Alexandria database"}, "ground_state": {"method": "r²SCAN+rVV10", "program": "dft", "energy_above_hull_meV_per_atom": 56, "magnetic_order": "none"}, "notes_on_the_results": {"notes": ["The valence band comes within 0.02 eV of its top at Γ too.", "A check of the slopes at some points suggests that the interpolation makes the holes about 9% too heavy."]}, "run_times": {"this_property": ["r²SCAN+rVV10 single point with band energies, 6 runs (20 atoms, 18 k-points): from 20 s (bands at 28 k-points) to 92 s (bands at 320 k-points) on 16 vCPUs (Intel Xeon), summing to 4.8 min.", "BoltzTraP2, band interpolation and Boltzmann transport (20 atoms, 21 bands, 476 irreducible k-points): 11 s on 4 vCPUs (AMD EPYC).", "Together these used 77 vCPU-minutes."]}}